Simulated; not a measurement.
{"formula": "Rb3La3NpSe8", "space_group": "R-3m", "property": "magnetic ordering temperature, exchange couplings and magnons", "method": {"name": "r²SCAN linear response, with a classical Monte Carlo", "program": "The DFT code and UppASD 6.0.2", "known_error": "Our tests had too few crystals with such spins to give its error."}, "notes": ["These values belong to the calculated collinear order, which may well not be the real one, and another order would have others.", "The spins are turned slightly, with all the electrons free to relax, and the energy is mapped on E = −Σ J e·e over pairs of unit vectors, so a positive J favours parallel spins.", "The response is on a k-mesh of 24 points, with 312 empty bands and a smearing of 0.05 eV.", "The Curie–Weiss temperature is much rougher than an ordering temperature, and can have the wrong sign where couplings compete.", "With the same couplings, quantum spins S would have mean-field and Curie–Weiss temperatures (S + 1)/S times as large as these classical ones.", "The remaining notes are on the crystal's structure and ground state.", "A partly filled 5f shell has several states in r²SCAN, and a calculation can end in one that is up to 0.1 eV per atom above the lowest, with another gap and another ranking of the magnetic orders.", "The ground state's moments on neptunium are the spins alone, without the orbital moments that spin–orbit coupling brings. The real moments on neptunium, and their order, may be quite different, or they may vanish.", "r²SCAN puts the filled 5f levels of neptunium too high and the empty ones too low, so the real gap may be much wider than r²SCAN's.", "With spin–orbit coupling a gap in r²SCAN+rVV10 is usually too narrow, so it needn't be nearer the real one than the gap without.", "r²SCAN+rVV10 can choose the wrong magnetic order, or give one to a crystal that really has none."], "caution": "Some of these results are doubtful; see the notes after them.", "structure": {"cell": {"a": 8.748, "c": 23.907}, "sites": [["Rb", "9d", 0.5, 0, 0.5], ["La", "9e", 0.5, 0, 0], ["Np", "3a", 0, 0, 0], ["Se", "6c", 0, 0, 0.2652], ["Se", "18h", 0.158, 0.842, 0.065]], "relaxed_in": "r²SCAN+rVV10", "starting_structure": "a calculated one from the Alexandria database"}, "values": {"neel_temperature_K": null}, "ground_state": {"method": "r²SCAN+rVV10", "program": "dft", "energy_above_hull_meV_per_atom": 23, "magnetic_order": "antiferromagnetic", "kind_of_order_is_decided_in_this_method": false}, "notes_on_the_results": {"notes": ["Because of the f moments of Np, none of the figures below is given as a value.", "In this calculation it is an insulator. Its spins are Np 3.00 μB, with what they induce around them. Spin–orbit coupling is left out, and the functional describes the f moments of Np badly, so what follows may be far from the truth.", "The chief couplings in meV, each with the first atom's number of such neighbours and how their spins lie: Np–Np −0.29 (6 at 8.75 Å, 67% opposed), −0.01 (6 at 9.43 Å, 33% opposed).", "All of one atom's couplings add up to: Np +0.48 meV. In such a sum each counts as positive where it favours this order. The model fades them out between 7 and 14 Å, and each sum is of the faded ones, though the chief couplings are given whole. Pairs that the crystal's symmetry relates have different couplings in this order, which no Heisenberg model on a rigid lattice would give. The couplings are therefore averaged, and then add up to: Np +0.47 meV. In the model, parallel spins lie 1.0 meV per spin above this order, with the structure held.", "Cooled in UppASD, the model ends in a spiral or canted state, 0.13 meV per spin below this order. That gain is 36.1% of the cooled state's energy. In that state the Np–Np pairs at 8.75 Å that are parallel in this order have a mean cosine of −0.50, and the Np–Np pairs at 8.75 Å that are opposed in this order have a mean cosine of −0.50. That is for the averaged couplings. With those that were calculated, a small turn lowers this order's energy markedly, so a canted state or another order may lie lower.", "In a classical Monte Carlo (UppASD) the cooled state orders at 0.86 K, against 2.8 K in mean field. That state isn't the collinear order that was calculated. Couplings from small turns may not hold so far from the calculated order, so they suggest only that turning some spins would lower it. In one direction its order has next to no stiffness, since its layers or chains are hardly coupled or since couplings cancel, and a lone layer or chain of such spins never quite orders. So the Monte Carlo's figure is only an estimate: the temperature at which the order spreads across the finite sample that was simulated, or across one of its layers. Whether and where the real crystal orders would depend on its anisotropy and on quantum fluctuations, which are left out. The Curie–Weiss temperature is −5.9 K for these classical spins.", "In our tests this response put near neighbours' couplings up to about 4 meV too far in favour of the order that it started from. With couplings as weak as these, that can decide whether the order is stable, and raise its temperature and its magnons' energies and speeds.", "The remaining notes are on the crystal's structure and ground state.", "The magnetic order is undecided, since the orders that were compared may have ended in different structures or states.", "The ground state's band edges weren't searched for again with spin–orbit coupling, so its gap with that may be too wide."]}, "run_times": {"this_property": ["r²SCAN single point (30 atoms, 18 k-points, spin-polarised, light settings): 63 s on 16 vCPUs (Intel Xeon).", "r²SCAN single point with exchange couplings (30 atoms, 24 k-points, spin-polarised): 11 min on 32 vCPUs (Intel Xeon).", "UppASD, classical Heisenberg Monte Carlo temperature scan with the model's ground state (2 spins and 18 couplings per cell, supercells of some thousands of spins): 29 s on 16 vCPUs (AMD EPYC).", "Together these used 6.3 vCPU-hours."]}}